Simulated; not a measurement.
{"formula": "Ca2Zn4InGa3", "space_group": "P-4m2", "property": "orbital make-up of the electronic states", "method": {"name": "r²SCAN, with Löwdin's projections of the states", "program": "our DFT code", "known_error": "In our tests on 61 crystals, our DFT code and VASP agreed within 0.05 eV on a centre and 1 point on a share nine times in ten, but another choice of orbitals often changes a share by 10 to 60% of itself, and typically moves a centre by 0.1 eV, or by 0.3 for an early metal's d and 0.7 for a metal's p."}, "notes": ["Our DFT code projects the states on free atoms' orbitals, made orthogonal by Löwdin's method, and our own script averages over energy, so counts and shares are approximate.", "A shell's centre is the mean energy of the middle 80% of its filled states, over all its element's atoms, and its marks are the means around their 10% and 90% points. Its count includes its share of the bonds, so a formally empty shell has one too.", "In our tests against measurement (in arXiv:1505.05245 and arXiv:2007.11150), r²SCAN put the d states of Zn and Cd 1.6 to 3.2 eV too high.", "Energies are from the Fermi level, and states are counted down to −17 eV. A shell may have gaps between its marks, so its centre is a mean and needn't be a level. Weight in a distant band can pull a mark far out, and the centre too.", "Densities of states are of both spins, and are converged to about 5%, except beside narrow peaks and in dips. Those at the Fermi level are averaged over about 0.1 eV, so beside a steep edge they take in its tail.", "The rest of the states lies in shells that aren't named, such as most elements' outer s, or in no orbital, as between the atoms. Most metals' empty p shells aren't projected on, so their neighbours' counts and shares take in part of that weight.", "The empty d shell of Ca is projected on for the shares, and not for the counts.", "The d shell of Ca is wide enough to take in part of the neighbours' states, so its weight at the Fermi level can be too high.", "These states are calculated without spin–orbit coupling, which would split In 5p."], "values": {"filled_shells": {"Zn 3d": {"electrons_per_atom": 10.0, "centre_eV": -7.53, "lower_mark_eV": -7.9, "upper_mark_eV": -7.2}, "In 5s": {"electrons_per_atom": 1.3, "centre_eV": -5.81, "lower_mark_eV": -9.4, "upper_mark_eV": -1.8}, "In 5p": {"electrons_per_atom": 2.8, "centre_eV": -3.21, "lower_mark_eV": -7.9, "upper_mark_eV": -0.6}, "Ga 4s": {"electrons_per_atom": 1.5, "centre_eV": -6.38, "lower_mark_eV": -9.1, "upper_mark_eV": -2.3}, "Ga 4p": {"electrons_per_atom": 3.2, "centre_eV": -2.51, "lower_mark_eV": -6.6, "upper_mark_eV": -0.5}}, "states_at_the_fermi_level_per_eV_per_atom": 0.33, "mean_states_per_eV_per_atom_in_ranges_from_the_fermi_level": {"−1.5 to 0 eV": 0.42, "−0.3 to 0 eV": 0.35, "0 to 0.3 eV": 0.32, "0 to 1.5 eV": 0.23}, "shares_at_the_fermi_level_percent": {"Ga 4p": 48, "Ca 3d": 21, "In 5p": 11, "Ga 4s": 4, "In 5s": 2, "Zn 3d": 2, "the rest": 14}, "states_at_the_fermi_level_per_eV_per_atom_of_its_element": {"Ca 3d": 0.34, "Zn 3d": 0.013, "In 5s": 0.059, "In 5p": 0.35, "Ga 4s": 0.039, "Ga 4p": 0.52}}, "structure": {"cell": {"a": 4.22, "c": 11.049}, "sites": [["Ca", "2g", 0, 0.5, 0.2373], ["Zn", "1a", 0, 0, 0], ["Zn", "1b", 0.5, 0.5, 0], ["Zn", "2g", 0, 0.5, 0.6491], ["In", "1c", 0.5, 0.5, 0.5], ["Ga", "1d", 0, 0, 0.5], ["Ga", "2g", 0, 0.5, 0.8697]], "relaxed_in": "r²SCAN", "starting_structure": "a calculated one from the Alexandria database"}, "ground_state": {"method": "r²SCAN", "program": "our DFT code", "energy_above_hull_meV_per_atom": 31, "magnetic_order": "none"}, "notes_on_the_results": {"notes": ["Within 1.5 eV of the Fermi level the density of states, per eV and atom and averaged over about 0.1 eV, is highest (0.50) at −1.15 eV. Within 1.5 eV of the Fermi level it is lowest (0.15) at +1.35 eV."]}, "run_times": {"this_property": ["Our DFT code, r²SCAN single point with density of states, 2 runs (10 atoms, 324 k-points, 1,536-point k-mesh for the density of states): 32 to 36 s each on 16 vCPUs (AMD EPYC).", "Of these, the runs added for the analysis of the shells (methods run: r²SCAN) used 8.5 vCPU-minutes.", "Of these, the runs added for the analysis of the Fermi level (methods run: r²SCAN) used 9.6 vCPU-minutes.", "A calculation may also rest on runs that weren't added for it."]}}